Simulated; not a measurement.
{"formula": "Ba5Ru2O9(O2)", "space_group": "C2/c", "property": "lattice thermal conductivity", "of": {"temperature_K": 300}, "method": {"name": "the phonons' Boltzmann equation with three-phonon, four-phonon and isotope scattering but none by spins, and wave-like tunnelling between branches, on forces from r²SCAN", "program": "The DFT code, phono3py 4.13 and FourPhonon 1.3, with our own scripts for the force constants", "known_error": "In our tests near 300 K, some in PBEsol, crystals that were too anharmonic for this method or had imaginary modes came out at 0.3 to 4 times the measured value."}, "notes": ["The crystal is taken as perfectly ordered, and any mixing of its elements on one kind of site, as in a solid solution, would usually lower the conductivity, and greatly if their masses differ widely.", "An element's sites are numbered in the order in which the structure lists them.", "Wavevectors q are in the reciprocal axes of the conventional cell.", "The remaining notes are on the crystal's structure and ground state.", "r²SCAN can choose the wrong magnetic order, or give one to a crystal that really has none."], "caution": "Some of these results are doubtful; see the notes after them.", "values": {"conductivity_W_per_m_K": null}, "structure": {"cell": {"a": 5.981, "b": 10.311, "c": 18.094, "beta": 91}, "sites": [["Ba", "4e", 0, 0.1645, 0.25], ["Ba", "8f", 0.001, 0.4995, 0.1387], ["Ba", "8f", 0.0061, 0.165, 0.4833], ["Ru", "8f", 0.0051, 0.1677, 0.6739], ["O", "4e", 0, 0.6837, 0.25], ["O", "8f", 0.0091, 0.011, 0.6206], ["O", "8f", 0.1073, 0.4637, 0.5001], ["O", "8f", 0.2209, 0.2435, 0.8872], ["O", "8f", 0.2214, 0.0955, 0.7526], ["O", "8f", 0.2413, 0.2445, 0.6219]], "relaxed_in": "r²SCAN", "starting_structure": "a calculated one from the Alexandria database"}, "ground_state": {"method": "r²SCAN", "program": "dft", "energy_above_hull_meV_per_atom": 0, "magnetic_order": "antiferromagnetic"}, "notes_on_the_results": {"notes": ["The conductivity isn't settled, since at 300 K the calculated widths of its phonons are on average 14.9% of their frequencies, and we trust this perturbation theory only up to 8%. Without four-phonon scattering, whose calculated rates are unsure once they are so high, the mean width would be 5.6%. The fitted force constants give no imaginary phonon.", "The solution itself came to 0.68 W/(m K), as a mean over directions. That and the figures below may be far off, and count as no values. In our tests, crystals that were too anharmonic mostly came out at 0.4 to 0.9 times their measured conductivities, but CuI at 4 times. The force constants were fitted to the forces in 36 randomly displaced supercells, with Born charges found by perturbation theory with PBEsol+U, on the crystal as relaxed in that, with a U of 3.5 eV on Ru.", "By direction, the solution came to 0.70 W/(m K) along a, 0.63 along b and 0.71 along c, and its principal values are 0.63, 0.67 and 0.74. The lowest lies along b.", "The forces are those of the antiferromagnetic state that was calculated, at 0 K. Its spins then have less symmetry than the crystal, so the fit averages the force constants over their domains, and misses the harmonic forces by 0.2%. Heat that the spins carry is left out, and so is their scattering of phonons. That scattering would lower the lattice's part, above all where the spins are disordered. In our test at 300 K, MnF₂, MnO and MnTe, and NiO and Fe₂O₃ with a U, came out at 0.7 to 1.4 times their measured conductivities, but Cr₂O₃ at 3.4 times.", "The heat capacity is 2.22 MJ/(m³ K). In displacements as large as classical thermal motion's, the cubic forces are 18% of the harmonic ones. The strongest bonds set that figure, which says little of a loosely held atom. Over all the modes, most of which carry little heat, the phonons' widths are on average 14.9% of their frequencies, and would be 5.6% without four-phonon scattering. Four-phonon collisions make 26% of the scattering of those that carry the heat.", "Half of the heat is carried by phonons below 107 cm⁻¹, and nine tenths below 634, in a spectrum that reaches 869 and whose widest gap runs from 737 to 868. Half is carried by free paths of over 1.3 nm, in modes that hold 2.4% of the heat capacity. Half is carried by phonons that are faster than 1.8 km/s, and half by those that live longer than 0.84 ps. These medians follow whichever modes still carry the heat, so more scattering can raise them.", "By frequency, in steps of 100 cm⁻¹ from zero, the shares of the heat are 49, 13, 6, 9, 4, 6 and 12%, with 2% above 700. By branch, counted from the lowest at each wavevector, the first 6 carry 17, 13, 2, 1, 1 and 0%, and the other 102 together 66%.", "These are the 8 modes with the largest shares of the heat on this mesh of 126 wavevectors, each with its number of equivalent wavevectors, its frequency, speed and lifetime, and their joint share: branch 2 at q = (1/7, 0, 0), ×2, 21 cm⁻¹, 2.5 km/s, 10 ps, 4.3%; branch 1 at q = (0, 0, 1/3), ×2, 16 cm⁻¹, 2.6 km/s, 12 ps, 3.6%; branch 2 at q = (0, 0, 1/3), ×2, 16 cm⁻¹, 2.5 km/s, 10 ps, 3.1%; branch 1 at q = (1/7, 1/3, 0), ×4, 29 cm⁻¹, 2.0 km/s, 5.7 ps, 3.0%; branch 1 at q = (1/7, 0, 1/3), ×2, 25 cm⁻¹, 2.4 km/s, 7.8 ps, 2.4%; branch 1 at q = (1/7, 0, 0), ×2, 19 cm⁻¹, 2.3 km/s, 5.7 ps, 1.9%; branch 2 at q = (0, 1/3, 0), ×2, 26 cm⁻¹, 2.3 km/s, 3.7 ps, 1.8%; branch 1 at q = (0, 1/3, 1/3), ×4, 29 cm⁻¹, 2.2 km/s, 2.2 ps, 1.5%. The modes nearest Γ also stand for the longer waves that the mesh misses, so their shares, and those of the lowest frequencies, depend on the mesh. The four-phonon rates are sampled at random, so the lifetime and share of a mode that is scattered mostly that way can be far off.", "It would be 33% higher without four-phonon scattering, the same with one isotope of each element, and the same by relaxation times, which treat every collision as resisting the flow. Tunnelling between modes gives 53% of it, or 0.36 W/(m K), which is left out of the shares of the heat above. Our own correction for the longest sound waves, which phono3py's mesh samples poorly, gives 5% of the conductivity. In grains of 100 nm, whose walls scatter every phonon, it is 0.66 W/(m K), or 97% as much. Of the heat in those grains, tunnelling aside, half is carried below 132 cm⁻¹ and nine tenths below 637, and the lowest three branches carry 29%. With the bulk crystal's tunnelling, the conductivity within such a grain is 0.68 W/(m K) along a, 0.62 along b and 0.68 along c. Tunnelling isn't calculated again for the mean values without four-phonon scattering, with one isotope of each element and in grains, but is held at 0.36 W/(m K).", "By the fitted force constants, the lowest optical mode at Γ is 32 cm⁻¹, with 78% of its kinetic energy on O (60% on O3) and 21% on Ba (19% on Ba3); and the lowest mode of the waves that double the cell, at q = (0, 0, 1/2), is 23 cm⁻¹, with 66% of its kinetic energy on Ba (27% on Ba2 and 25% on Ba3), 18% on Ru and 16% on O. Under 40 cm⁻¹ the fit can be off by tens of cm⁻¹, and can hide a weak instability.", "At 300 K its phonons are strongly damped. Heat then also shifts their frequencies, which is left out, and can change the value by a third or more.", "A separate calculation of its harmonic spectrum, by frozen waves, found no imaginary mode at its own wavevectors.", "The remaining notes are on the crystal's structure and ground state.", "Against the structure on which the magnetic orders were first compared, the lowest one's relaxation strains the crystal by up to 1.6% and shifts atoms by up to 0.11 Å.", "Without a U, the gap in r²SCAN of a compound with moments on an open d shell can be several times too narrow.", "The ground state leaves out spin–orbit coupling, which is strong on Ru, and can change or remove the moments, and with them the order and any gap."]}, "run_times": {"this_property": ["Drawing of randomly displaced supercells: 8 s on 4 vCPUs (AMD EPYC).", "r²SCAN single point, 38 runs (spin-polarised): from 79 s (216 atoms, 2 k-points) to 7.8 min (360 atoms, 1 k-point) on 16 vCPUs, summing to 2.2 h.", "r²SCAN single point, 2 runs (360 atoms, 2×2×2 k-mesh, spin-polarised): 8.7 to 12 min each on 32 vCPUs.", "PBEsol+U single point, 2 runs (72 atoms, spin-polarised): 29 s (12 k-points) and 69 s (48 k-points) on 16 vCPUs (AMD EPYC).", "PBEsol+U relaxation (72 atoms, 12 k-points, spin-polarised, 6 steps): 74 s on 16 vCPUs (AMD EPYC).", "PBEsol+U single point with band energies, 2 runs (72 atoms, 48 k-points, spin-polarised): 1.9 min (bands at 16 k-points) and 3.2 min (bands at 48 k-points) on 16 vCPUs (AMD EPYC).", "PBEsol+U DFPT permittivity and Born charges with their ground state (72 atoms, 24 k-points, 64-point k-mesh for the field's response in a reduced basis, spin-polarised): 33 min on 32 vCPUs (AMD EPYC).", "phono3py and FourPhonon, phonon Boltzmann transport with three-phonon scattering and randomly sampled four-phonon processes, after a fit of force constants to given forces (36 atoms, 126 three-phonon q-points): 15 min on 16 vCPUs (AMD EPYC).", "Together these used 70 vCPU-hours."]}}